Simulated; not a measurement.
{"formula": "K2ThF6", "space_group": "P-62m", "property": "electronic permittivity and Born charges", "method": {"name": "HSE06 perturbation theory, with the ions held, on the structure from r²SCAN", "program": "dft", "known_error": "In our tests of HSE06 on 19 crystals without moments, the electronic permittivity was typically 2% from the measured one, and at worst 35% too low."}, "notes": ["The indices and the reflectance, at normal incidence, hold well below the gap and above the vibrations, and the polarisability is by Clausius and Mossotti's relation. A single permittivity is a mean over directions, and the single index and the reflectance follow from the mean electronic permittivity. The principal indices are listed lowest first, and the birefringence is their spread.", "Tensors have x along a and y in the plane of a and b, and a Born tensor is that of the atom at its site's listed position, with a row for each direction of the field. An element's sites are numbered in the structure's order.", "The structure's stability wasn't tested in HSE06.", "The values leave out spin–orbit coupling.", "The remaining notes are on the crystal's structure and ground state.", "The gap of a halide in r²SCAN is typically 25 to 35% too narrow, by our tests."], "caution": "The crystal's structure or ground state is in some doubt; see the notes after the results.", "values": {"electronic_permittivity": 2.19, "refractive_index": 1.48, "principal_refractive_indices": [1.469, 1.469, 1.501], "birefringence": 0.032, "reflectance_below_the_gap": 0.037, "electronic_polarisability_Å3_per_formula_unit": 9.64, "electronic_permittivity_tensor": [[2.16, 0, 0], [0, 2.16, 0], [0, 0, 2.25]], "born_charges_e": [{"site": "K", "mean": 1.21, "tensor": [[1.28, 0.03, 0], [-0.03, 1.28, 0], [0, 0, 1.07]]}, {"site": "Th", "mean": 4.9, "tensor": [[4.45, 0, 0], [0, 4.45, 0], [0, 0, 5.8]]}, {"site": "F1", "mean": -1.26, "tensor": [[-1.27, 0, 0], [0, -0.75, 0], [0, 0, -1.75]]}, {"site": "F2", "mean": -1.19, "tensor": [[-1.85, 0, 0], [0, -0.81, 0], [0, 0, -0.9]]}]}, "measured": ["Measured on K2ThF6 (phase not stated): refractive index 1.463 (at 589 nm, least principal value)."], "structure": {"cell": {"a": 6.56, "c": 3.819}, "sites": [["K", "2c", "1/3", "2/3", 0], ["Th", "1b", 0, 0, 0.5], ["F", "3f", 0.2298, 0, 0], ["F", "3g", 0.6506, 0, 0.5]], "relaxed_in": "r²SCAN", "starting_structure": "a calculated one from the Materials Project"}, "ground_state": {"method": "r²SCAN", "program": "dft", "energy_above_hull_meV_per_atom": 0, "magnetic_order": "none"}, "notes_on_the_results": {"notes": ["The remaining notes are on the crystal's structure and ground state.", "Learned potentials relaxed some other structures of this formula and put them higher, and DFT didn't calculate them, so one may still be lower."]}, "run_times": {"this_property": ["HSE06 single point (9 atoms, 36 k-points): 7 s on 16 vCPUs (AMD EPYC).", "HSE06 DFPT permittivity and Born charges with their ground state (9 atoms, 36 k-points, further k-points of its own for the field's response): 17 s on 16 vCPUs (AMD EPYC).", "Together these used 6.4 vCPU-minutes."]}}